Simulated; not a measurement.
{"formula": "NiTiSnS3", "space_group": "P2_1/m", "property": "spin–orbit splittings at the band edges", "method": {"name": "r²SCAN with spin–orbit coupling", "program": "dft", "known_error": "In our tests on 11 semiconductors with no atom heavier than tellurium, r²SCAN's split-off energies were typically 5% under the measured ones (in Carrier and Wei, arXiv:cond-mat/0403409), while its gaps are usually too narrow, and its spin splittings have had only one test against measurement (Sakano et al., arXiv:1205.3005)."}, "notes": ["The bands, and so the gap, were made self-consistent with spin–orbit coupling, with no atom moved.", "The crystal has an inversion, which with time reversal keeps every level twofold, so no band's spins are split.", "Coordinates of k are in the reciprocal axes of the conventional cell."], "caution": "The crystal's structure or ground state is in some doubt; see the notes after the results.", "values": {"r²SCAN_gap_without_the_coupling_eV": 0.09, "r²SCAN_gap_with_the_coupling_eV": 0.09, "valence_top_at": "Γ", "conduction_bottom_at": "near k = (0.13, 0, −0.29)", "valence_spin_splitting_meV": 0, "valence_spin_splitting_coefficient_α_eV_Å": 0, "conduction_spin_splitting_meV": 0, "conduction_spin_splitting_coefficient_α_eV_Å": 0}, "structure": {"cell": {"a": 7.473, "b": 3.529, "c": 9.169, "beta": 109.51}, "sites": [["Ni", "2e", 0.0557, 0.25, 0.1178], ["Ti", "2e", 0.6799, 0.25, 0.6569], ["Sn", "2e", 0.1988, 0.25, 0.8214], ["S", "2e", 0.0987, 0.25, 0.3667], ["S", "2e", 0.554, 0.25, 0.366], ["S", "2e", 0.7579, 0.25, 0.9308]], "relaxed_in": "r²SCAN", "starting_structure": "a calculated one from the Alexandria database"}, "ground_state": {"method": "r²SCAN", "program": "dft", "energy_above_hull_meV_per_atom": 96, "magnetic_order": "none"}, "notes_on_the_results": {"notes": ["Without the coupling, neither edge is a threefold level that lies clear of the other bands, so no split-off energy is given.", "The remaining notes are on the crystal's structure and ground state.", "In r²SCAN, a gap as narrow as this crystal's is often half the real one, or less."]}, "run_times": {"this_property": ["r²SCAN+SOC single point with band energies (12 atoms, 60 k-points, with a search for the band edges over many further k-points): 10 s on 16 vCPUs (AMD EPYC)."]}}